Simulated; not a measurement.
{"formula": "SrYSi2", "space_group": "Amm2", "property": "altermagnetism and spin splitting", "method": {"name": "r²SCAN", "program": "dft", "known_error": "Its classing of a given order agreed with a second analysis for all 137 antiferromagnets in our tests, so it is as sure as the calculated order and structure."}, "caution": "The crystal's structure or ground state is in some doubt; see the notes after the results.", "values": {"is_altermagnet": false, "largest_spin_moment_within_a_sphere_μB": 0.12}, "structure": {"cell": {"a": 3.908, "b": 4.477, "c": 11.213}, "sites": [["Sr", "2a", 0, 0, 0], ["Y", "2b", 0.5, 0, 0.2801], ["Si", "2a", 0, 0, 0.7209], ["Si", "2b", 0.5, 0, 0.5868]], "relaxed_in": "r²SCAN", "starting_structure": "a calculated one from the Open Quantum Materials Database"}, "ground_state": {"method": "r²SCAN", "program": "dft", "energy_above_hull_meV_per_atom": 103, "magnetic_order": "antiferromagnetic"}, "notes_on_the_results": {"notes": ["In the calculated order, spins are parallel out to 5.94 Å, and opposed in all of the Y–Y pairs at 6.04 Å and in all at 7.19 Å. The real crystal's pattern can be another.", "It isn't an altermagnet, since a translation takes one spin's atoms to the other's, which makes the two spins' bands the same at every k-point. None of the orders that were searched is one.", "The remaining notes are on the crystal's structure and ground state.", "Only some starts reach its moments, and DFT often gives such a metal moments that the real one lacks, so this one's may not be real."]}}